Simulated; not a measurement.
{"formula": "Li3Ca2PtO6", "space_group": "C2/m", "property": "relaxed structure and formation energy", "method": {"name": "r²SCAN", "program": "our DFT code", "known_error": "On oxides and halides in our tests, it missed measured formation enthalpies by 0.07 eV per atom and volumes by 1% on average. Its competing phases and elements may have used any of our builds. Put on one zero, their energies agreed within 0.13 meV per atom in nine of ten, but about one magnetic run in fifty ended in another state."}, "notes": ["A learned potential took the relaxation's first steps, and DFT finished it. No distortion of lower symmetry was looked for, except any that an order of spins or orbitals brings, so the crystal may be unstable against one.", "The values with spin–orbit coupling rest on a further run, with no atom moved and the spins started along c. All the others leave it out. In our tests on six compounds, our DFT code and VASP differed by 0.01 eV per atom on average in the coupling's effect on the formation energy.", "The hull is built from a list of measured and predicted phases of these elements, in the same method. Most of those were relaxed by a learned potential and then loosely by DFT, which in a few left the potential's cell as it was.", "In our tests the cohesive energies of 22 transition metals missed by 0.4 eV per atom on average, and a compound carries its elements' errors in proportion.", "A label such as Li1 counts that element's sites, in the structure's order.", "The formation energy is relative to bcc Li, fcc Ca, fcc Pt and O₂ molecules.", "Our list of phases has no other structure of this formula, so none was compared.", "Its two gaps alone don't show whether spin–orbit coupling has inverted the bands.", "Without a U, r²SCAN can turn an insulating oxide or halide with moments into a metal.", "The magnetic orders were compared without spin–orbit coupling, which is strong on Pt, and can change which is lowest.", "r²SCAN can give a metal moments that are too large, or that the real one lacks, and can choose the wrong order."], "caution": "Some of these results are doubtful; see the notes after them.", "values": {"formation_energy_eV_per_atom": -2.036, "energy_above_hull_meV_per_atom": 39, "cohesive_energy_eV_per_atom": 4.67, "band_gap_eV": 0.0, "states_at_fermi_level_per_eV_per_atom": 0.21, "unenhanced_sommerfeld_coefficient_mJ_per_K2_per_mol_of_atoms": 0.5, "density_g_per_cm3": 4.83, "volume_Å3_per_atom": 11.23, "magnetic_order": "ferromagnetic", "kind_of_order_is_decided_in_this_method": false, "net_moment_μB_per_formula_unit": 1.0, "formation_energy_with_spin_orbit_eV_per_atom": -2.052, "band_gap_with_spin_orbit_eV": 0.07, "dimensions_of_bonding": 3, "is_polar": false, "nearest_neighbours_Å": {"Li–O": 1.98, "Pt–O": 2.0, "Ca–O": 2.31}, "neighbours": {"Li1": "6 O (4 at 2.24 and 2 at 2.27 Å) [LiO₆ octahedron, angles 78 to 102°]", "Li2": "4 O (2 at 1.98 and 2 at 2.03 Å) [LiO₄, with angles of 89, 98, 104 and 169°]", "Ca": "6 O (2 at 2.31, 2 at 2.32 and 2 at 2.35 Å) [CaO₆ octahedron, angles 74 to 100°]", "Pt": "6 O (4 at 2.00 and 2 at 2.05 Å) [PtO₆ octahedron]", "O1": "3 Li (2 at 1.98 and 1 at 2.27 Å), 1 Pt at 2.05 Å and 2 Ca at 2.31 Å", "O2": "1 Pt at 2.00 Å, 2 Li at 2.03 and 2.24 Å and 2 Ca at 2.32 and 2.35 Å"}, "shortest_distances_of_other_pairs_Å": {"Li–Li": 2.45, "Li–Pt": 2.88, "Li–Ca": 3.1, "Ca–Ca": 3.18, "Ca–Pt": 3.2}, "lowest_mixture_of_other_formulas": [{"formula": "Li2PtO3", "space_group": "C2", "share_of_atoms": 0.5, "formation_energy_eV_per_atom": -1.495, "structure_is_from": "the Materials Project"}, {"formula": "CaO", "space_group": "Fm-3m", "share_of_atoms": 0.333, "formation_energy_eV_per_atom": -3.219, "structure_is_from": "the Materials Project"}, {"formula": "Li2O2", "space_group": "P6_3/mmc", "share_of_atoms": 0.167, "formation_energy_eV_per_atom": -1.528, "structure_is_from": "the Materials Project"}], "energy_above_that_mixture_meV_per_atom": 39}, "structure": {"cell": {"a": 5.463, "b": 9.943, "c": 5.214, "beta": 107.98}, "sites": [["Li", "2a", 0, 0, 0], ["Li", "4g", 0, 0.377, 0], ["Ca", "4h", 0, 0.1685, 0.5], ["Pt", "2d", 0, 0.5, 0.5], ["O", "4i", 0.265, 0, 0.7391], ["O", "8j", 0.2094, 0.3577, 0.741]], "relaxed_in": "r²SCAN", "before_relaxation": {"source": "a calculated one from the Alexandria database", "space_group": "C2/m", "cell": {"a": 5.532, "b": 10.037, "c": 5.277, "beta": 107.86}, "sites": [["Li", "2a", 0, 0, 0], ["Li", "4g", 0, 0.3748, 0], ["Ca", "4h", 0, 0.1691, 0.5], ["Pt", "2d", 0, 0.5, 0.5], ["O", "4i", 0.2663, 0, 0.7363], ["O", "8j", 0.214, 0.3567, 0.7421]]}}, "notes_on_the_results": {"notes": ["The states at the Fermi level are averaged over about 0.1 eV. Its bands overlap so little that this average may be what gives it most of them, so they and the Sommerfeld coefficient are only rough.", "Through its 6 O, Li1 shares edges with 4 Li, 4 Ca and 2 Pt, and corners with 4 Ca and 2 Pt. Through its 4 O, Li2 shares edges with 3 Li and 2 Pt, and corners with 8 Ca. Through its 6 O, Ca shares edges with 2 Li, 3 Ca and 3 Pt, and corners with 10 Li. Through its 6 O, Pt shares edges with 6 Li and 6 Ca, and corners with 2 Li.", "The magnetic order is undecided, since the lowest states are too close to rank with confidence.", "Any gap is under 0.05 eV, as the valence and conduction bands touch or nearly do.", "Spin–orbit coupling takes its largest spin moment from 0.36 to 0.18 μB."]}, "run_times": {"relaxation_and_ground_state": ["The learned potential PET-MAD, first guess at the structure, which DFT may not use (12 atoms): 12 s on 4 vCPUs (Intel Xeon).", "Our DFT code, r²SCAN single point, 2 runs (12 atoms): 10 s (192 k-points, light settings) and 17 s (80 k-points, spin-polarised) on 4 vCPUs (Intel Xeon).", "Our DFT code, r²SCAN single point, 9 runs (spin-polarised): from 10 s (12 atoms, 192 k-points, light settings) to 78 s (24 atoms, 384 k-points) on 16 vCPUs (Intel Xeon), summing to 3.9 min.", "Our DFT code, r²SCAN relaxation, 2 runs (spin-polarised): 31 s (12 atoms, 288 k-points, 8 steps) and 99 s (24 atoms, 384 k-points, 3 steps) on 16 vCPUs (Intel Xeon).", "Our DFT code, r²SCAN single point with band energies, 4 runs (12 atoms, 768 k-points, spin-polarised): from 27 s (bands at 28 k-points) to 37 s (bands at 440 k-points) on 16 vCPUs (Intel Xeon), summing to 2.2 min.", "Our DFT code, r²SCAN single point with density of states (12 atoms, 135 k-points, 1,080-point k-mesh for the density of states, spin-polarised): 31 s on 16 vCPUs (Intel Xeon).", "Our DFT code, r²SCAN+SOC single point with density of states (12 atoms, 135 k-points, 1,080-point k-mesh for the density of states): 3.8 min on 16 vCPUs (Intel Xeon).", "Our DFT code, r²SCAN+SOC single point with band energies, 2 runs (12 atoms, 135 k-points): 30 s (bands at 19 k-points) and 30 s (with a search for the band edges over many further k-points) on 16 vCPUs (Intel Xeon).", "Together these used 3.7 vCPU-hours."]}}